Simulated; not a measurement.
{"formula": "GaAs", "space_group": "F-43m", "property": "point defect", "of": {"defect": "Si on Ga's site"}, "method": {"name": "HSE06 supercell at one k-point, with the atoms relaxed from where r²SCAN left them after a search in PBEsol, and corrected for its size", "program": "VASP 6.6.1, with our DFT code for the band gap and the permittivities, and pydefect 0.10.1 for the correction", "known_error": "Twenty donors' levels were 0.13 eV from measured ones on average, but the eight deeper than 0.1 eV were 0.3 off and the worst 1.2; those tests had no relaxation in the hybrid."}, "notes": ["A DX centre isn't ruled out, since the search has missed that deep state of charge −1 in other such donors. Only the nearest neighbours are listed, so longer bonds may be left out.", "A shallow level's depth isn't the hybrid's own, since the model takes its mass and permittivity from the study in r²SCAN."], "caution": "Some of these results are doubtful; see the notes after them.", "values": {"host_band_gap_eV": 1.35, "stable_charges": [1, 0], "further_charges_may_be_stable": true, "transition_levels": [{"charges": "+1/0", "above_valence_band_eV": 1.35, "below_conduction_band_eV": 0.0, "kind": "shallow donor"}]}, "measured": ["Measured on GaAs (cubic, F-43m): defect level below the conduction band 6 meV (for Si, 298 K, donor).", "Measured on GaAs (zincblende, F-43m): defect level below the conduction band 0.0058 eV (for Si, donor, Ga site).", "Measured on GaAs (F-43m): defect level below the conduction band 5.8 meV, or 0.0058 eV (for Si, shallow donor).", "Measured on GaAs (F-43m): defect level below the conduction band 6 meV (for Si, donor).", "Measured on GaAs (F-43m): defect level below the conduction band 5.8 meV (for Si, donor)."], "structure": {"cell": {"a": 5.666}, "sites": [["Ga", "4a", 0, 0, 0], ["As", "4c", 0.25, 0.25, 0.25]], "relaxed_in": "r²SCAN", "starting_structure": "a measured one from the Crystallography Open Database"}, "ground_state": {"method": "r²SCAN", "program": "our DFT code", "energy_above_hull_meV_per_atom": 0, "magnetic_order": "none"}, "notes_on_the_results": {"notes": ["Charges from +1 to −3 were calculated, in a supercell of 54 atoms whose images lie 12.0 Å apart. There, at one mean-value k-point, away from Γ, VASP relaxed 17 defect structures with PBEsol, and then, with r²SCAN, the best at each charge that the defect held. A relaxation stops, often at its first step in the second functional, once it is predicted to gain under 4 meV more in the first or 8 meV in the second, and that gain is counted. One that runs out of steps may have up to 50 meV left. The size correction (after Kumagai and Oba) uses a static permittivity of 13.6.", "VASP then relaxed the perfect cell and five of the defect's structures in HSE06, on the same lattice. The perfect cell's atoms hardly moved. The valence-band top is the perfect cell's highest level, moved by r²SCAN's step from its k-point to the true top, and the gap of 1.4 eV is HSE06's by our DFT code.", "With r²SCAN, VASP also ran the states that are stable or nearly so in a larger supercell, of 128 atoms whose images lie 16.0 Å apart, but at a charge of 0, a carrier that was held in the first cell didn't stay localised there. So they all keep the first cell's energies, of which that state's is less sure than usual.", "As the Fermi level rises through the gap, the defect's charge goes from +1 to 0. (+1/0) is shallow: no deeper state of its electron was found, and a hydrogen-like model with a calculated band mass of 0.072 free-electron masses binds it by under 0.01 eV. No negative state was found to be stable in the gap.", "Counting from the valence-band top, the study from r²SCAN's energies, in the same gap, has (+1/0) shallow, under 0.01 eV from the conduction-band bottom by a hydrogen-like model.", "At a charge of +1, it has 4 As at 2.40 Å, where Ga had 4 As at 2.45 Å.", "The defect's own relaxation in HSE06 gained 0.00 eV at +1, 0.01 eV at 0, 0.00 eV at −1, 0.01 eV at −2 and 0.01 eV at −3.", "The remaining notes are on the crystal's structure and ground state.", "At its size, the gap in r²SCAN is typically 20 to 40% too narrow, by our tests, and can be under half the real one."]}, "run_times": {"this_property": ["Our DFT code, r²SCAN single point (2 atoms, 6×6×6 k-mesh): 3 s on 4 vCPUs (AMD EPYC).", "Our DFT code, HSE06 single point with band energies (2 atoms, 7×7×7 k-mesh, bands at 1 k-point): 8 s on 16 vCPUs (AMD EPYC).", "Our DFT code, r²SCAN single point with band energies (2 atoms, 7×7×7 k-mesh, bands at 4 k-points): 4 s on 4 vCPUs (AMD EPYC).", "Our DFT code, r²SCAN DFPT Γ-point phonons, permittivity and Born charges with their ground state (2 atoms, 8×8×8 k-mesh, 8×8×8 k-mesh for the density and further k-points of its own for the field's response): 16 s on 4 vCPUs (Intel Xeon).", "pydefect, finite-size charge corrections, 27 runs: 2 to 3 s each on 4 vCPUs, summing to 57 s.", "Its runs, timed or not, include those on the perfect crystal, and the semilocal search for the defect's structures."]}}